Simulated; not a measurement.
{"formula": "Ba5In4Te4S7", "space_group": "Imm2", "property": "relaxed structure and ground state", "method": {"name": "LAK", "program": "VASP 6.6.1", "in_general": "The crystal is relaxed with density functional theory in VASP, a plane-wave PAW code, using LAK, a meta-GGA functional, with spin. DFT starts from a learned potential's guess (PET-MAD or PET-OMat) where that lies near the starting structure, and from the starting structure too where the guess goes far. A few collinear magnetic orders are tried wherever a moment survives, and the relaxation keeps the starting symmetry unless such an order lowers it. All this is at 0 K, for perfectly ordered crystals, without zero-point energy, spin–orbit coupling, a Hubbard U or long-range dispersion forces. VASP gives the energies, forces and stresses, and our own optimiser moves the atoms and the cell, with the stress corrected for the finite cutoff.", "caveats": ["Spin–orbit coupling, which is left out, may narrow this gap. In our tests on 257 tellurides, pooled over methods from PBE and r²SCAN to hybrids and G₀W₀, it took 0.2 eV off the gap in the median, and up to 0.6."]}, "structure": {"cell": {"a": 4.46, "b": 40.082, "c": 7.544}, "sites": [["Ba", "2a", 0, 0, 0], ["Ba", "4d", 0, 0.113, 0.1442], ["Ba", "4d", 0, 0.1827, 0.6436], ["In", "4d", 0, 0.302, 0.6203], ["In", "4d", 0, 0.4468, 0.0078], ["Te", "4d", 0, 0.0883, 0.6464], ["Te", "4d", 0, 0.24, 0.0514], ["S", "2b", 0, 0.5, 0.1824], ["S", "4d", 0, 0.341, 0.872], ["S", "4d", 0, 0.3474, 0.3946], ["S", "4d", 0, 0.448, 0.6768]], "relaxed_in": "LAK", "starting_structure": "a measured one from the Crystallography Open Database", "before_relaxation": {"space_group": "Imm2", "cell": {"a": 4.376, "b": 39.11, "c": 7.345}, "sites": [["Ba", "2a", 0, 0, 0], ["Ba", "4d", 0, 0.1141, 0.1521], ["Ba", "4d", 0, 0.1851, 0.652], ["In", "4d", 0, 0.3017, 0.6329], ["In", "4d", 0, 0.4457, 0.0138], ["Te", "4d", 0, 0.0891, 0.6554], ["Te", "4d", 0, 0.2405, 0.0737], ["S", "2b", 0, 0.5, 0.1836], ["S", "4d", 0, 0.3414, 0.8857], ["S", "4d", 0, 0.3464, 0.3995], ["S", "4d", 0, 0.4477, 0.6741]]}}, "values": {"volume_Å3_per_atom": 33.72, "density_g_per_cm3": 4.63, "formation_energy_eV_per_atom": -1.575, "band_gap_eV": 1.81, "least_direct_gap_eV": 1.81, "magnetic_order": "none"}, "measured": ["Measured at an unlisted temperature: a = 4.376 Å, b = 39.110 Å and c = 7.345 Å (Tan et al., Dalton Transactions, 2015; COD 7034476). The relaxed volume is 7.3% larger. In the measured cell, the relaxed fractional coordinates put every atom within 0.11 Å of its measured place."], "notes_on_the_results": {"notes": ["Relaxed Ba₅In₄Te₄S₇: space group Imm2, 20 atoms in the primitive cell, 33.72 Å³ per atom, 4.63 g/cm³", "Neighbours: Ba1 has 6 S (2 at 3.27 and 4 at 3.33 Å) [BaS₆ trigonal prism]. Ba2 has 6 S (4 at 3.32 and 2 at 3.37 Å) and 2 Te at 3.88 and 3.92 Å. Ba3 has 4 S (2 at 3.16 and 2 at 3.17 Å) and 4 Te (1 at 3.78, 1 at 3.84 and 2 at 3.88 Å). In1 has 2 S at 2.46 and 2.49 Å (94° apart) and 2 Te at 2.84 Å [InS₂Te₂, with angles of 94, 103, 108 and 121°]. In2 has 2 S at 2.50 and 2.51 Å (121° apart) and 2 Te at 2.84 Å [InS₂Te₂ tetrahedron, angles 103 to 121°]. Te1 and Te2 have 2 In at 2.84 Å (103 to 104° apart) and 3 Ba at 3.78 to 3.92 Å. S1 has 2 In at 2.51 Å (117° apart) and 2 Ba at 3.27 Å. S2, S3 and S4 have 1 In at 2.46 to 2.50 Å and 4 Ba at 3.16 to 3.37 Å.", "Formation energy: −1.575 eV per atom, from bcc Ba (space group Im-3m), tetragonal In (space group I4/mmm), trigonal Te (space group P3_121) and orthorhombic S₈ (space group Fddd).", "Magnetism: no moments survive from a start with parallel spins.", "Band gap (LAK): 1.81 eV, direct, at Γ. The valence bands are as high at the zone-boundary point k = (0, 1, 0), to within 0.01 eV. Spin–orbit coupling, which is left out, may narrow this gap. In our tests on 257 tellurides, pooled over methods from PBE and r²SCAN to hybrids and G₀W₀, it took 0.2 eV off the gap in the median, and up to 0.6. Here k is in the reciprocal axes of the conventional cell."]}, "run_times": {"this_calculation": ["VASP, LAK single point (20 atoms, 15 k-points, spin-polarised, light settings): 16 min on 4 vCPUs (AMD EPYC).", "VASP, LAK single point (20 atoms, 48 k-points): 5.7 min on 16 vCPUs (AMD EPYC).", "The learned potential PET-OMat, finite-difference Hessian to precondition DFT's relaxation (20 atoms): 9 s on 4 vCPUs (Intel Xeon).", "VASP, LAK relaxation (20 atoms, 15 k-points, 5 steps): 12 min on 16 vCPUs (AMD EPYC).", "VASP, LAK single point with band energies (20 atoms, 15 k-points, bands at 46 k-points): 10 min on 16 vCPUs (AMD EPYC).", "Together these used 8.6 vCPU-hours."]}}